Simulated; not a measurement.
{"formula": "Nb4CrRu3", "space_group": "P4/mmm", "property": "Bader charges", "method": {"name": "r²SCAN, with Bader's analysis of the density", "program": "our DFT code", "known_error": "In our tests on over 100 crystals, our DFT code's and VASP's mean charges of an element differed by 0.01 e in the median, and by about 0.3 e at most, in perchlorates, where our DFT code's match a calculation with all the electrons."}, "notes": ["Sites are numbered by element in the order of the structure's list, and are given only where an element's atoms differ by 0.05 e or more.", "A Bader charge is not an oxidation state: in a salt it's usually smaller, and in an alloy it also counts how the atoms share the space.", "Our own script averages the atoms' charges, and gives any maximum of the density on a bond between two like atoms of a non-metal or metalloid to those atoms.", "Electrons between the atoms, as in an electride, count as an atom's unless the density has a maximum there.", "The remaining notes are on the crystal's structure and ground state.", "r²SCAN puts the magnetic metals Cr, Fe and Co too low in energy beside many of their compounds, so one that has been made can seem unstable, most of all where that element is among its competing phases."], "caution": "The crystal's structure or ground state is in some doubt; see the notes after the results.", "structure": {"cell": {"a": 3.115, "c": 12.77}, "sites": [["Nb", "2g", 0, 0, 0.1168], ["Nb", "2g", 0, 0, 0.3729], ["Cr", "1c", 0.5, 0.5, 0], ["Ru", "1d", 0.5, 0.5, 0.5], ["Ru", "2h", 0.5, 0.5, 0.2463]], "relaxed_in": "r²SCAN", "starting_structure": "a calculated one from the Alexandria database"}, "values": {"mean_charges_e": {"Nb": 0.95, "Cr": -0.28, "Ru": -1.17}, "charges_of_unlike_sites_e": {"Nb1": 0.75, "Nb2": 1.15}, "mean_basin_volumes_Å3": {"Nb": 13.8, "Cr": 13.3, "Ru": 18.5}}, "ground_state": {"method": "r²SCAN", "program": "our DFT code", "energy_above_hull_meV_per_atom": 71, "magnetic_order": "ferromagnetic"}, "notes_on_the_results": {"notes": ["The remaining notes are on the crystal's structure and ground state.", "DFT often gives a metal weak moments that the real one lacks, so this one's may not be real.", "The ground state leaves out spin–orbit coupling, which is strong on Ru, and can change or remove the moments, and with them the order and any gap."]}, "run_times": {"this_property": ["Our DFT code, r²SCAN single point with Bader charges (8 atoms, 784 k-points, spin-polarised): 89 s on 4 vCPUs (AMD EPYC)."]}}